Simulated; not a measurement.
{"formula": "TiWRh6", "space_group": "P4/mmm", "property": "plasma frequency and Fermi velocity", "method": {"name": "r²SCAN", "program": "The DFT code and BoltzTraP2 26.3.1", "known_error": "In our tests on 28 metals, its plasma frequencies missed the measured ones by 13% in the median and were mostly too high, most of all in the magnets Fe and FeSn, at 1.7 and 2.6 times the measured."}, "notes": ["BoltzTraP2 interpolated the bands from 7776 irreducible k-points. The sums over the Fermi surface are at 300 K, without spin–orbit coupling. The plasma frequency is Drude's, unscreened. All electrons are taken to have one mean free path λ, which isn't calculated. Correlations that make electrons heavier are left out."], "structure": {"cell": {"a": 5.406, "c": 3.83}, "sites": [["Ti", "1a", 0, 0, 0], ["W", "1c", 0.5, 0.5, 0], ["Rh", "2f", 0, 0.5, 0], ["Rh", "4k", 0.2521, 0.2521, 0.5]], "relaxed_in": "r²SCAN", "starting_structure": "a calculated one from the Alexandria database"}, "values": {"plasma_frequency_eV": 5.46, "rms_fermi_velocity_1e5_m_per_s": 5.82, "resistivity_times_mean_free_path_1e-16_ohm_m2": 10.2, "lowest_plasma_frequency_eV": 5.42, "highest_plasma_frequency_eV": 5.52, "resistivity_times_mean_free_path_along_best_axis_1e-16_ohm_m2": 10.2, "resistivity_times_mean_free_path_along_worst_axis_1e-16_ohm_m2": 10.2}, "ground_state": {"method": "r²SCAN", "program": "dft", "energy_above_hull_meV_per_atom": 0, "magnetic_order": "none"}, "notes_on_the_results": {"notes": ["The plasma frequency is 5.42 eV in the ab plane and 5.52 along c, with a root mean square of 5.46. On their own k-mesh, these sums have 0.47 states per eV and atom at the Fermi level."]}, "run_times": {"this_property": ["r²SCAN single point with band energies, 2 runs (8 atoms, 350 k-points): 14 s (bands at 80 k-points) and 19 s (bands at 180 k-points) on 4 vCPUs (AMD EPYC).", "r²SCAN single point with band energies, 17 runs (8 atoms, 350 k-points): from 7 s (bands at 441 k-points) to 19 s (bands at 1,111 k-points) on 16 vCPUs (AMD EPYC), summing to 4.1 min.", "BoltzTraP2, band interpolation and Boltzmann transport, 5 runs (8 atoms): from 7 s (8 bands, 80 irreducible k-points) to 72 s (8 bands, 2,873 irreducible k-points) on 4 vCPUs (AMD EPYC), summing to 2.0 min.", "BoltzTraP2, band interpolation and Boltzmann transport (8 atoms, 8 bands, 7,776 irreducible k-points): 7.8 min on 32 vCPUs (Intel Xeon).", "Together these used 5.4 vCPU-hours."]}}